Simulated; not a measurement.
{"formula": "Mg3Se2S", "space_group": "Cc", "property": "point defect", "of": {"defect": "Al on Mg's site", "site": ["Mg", "4a", 0.0032, 0.2436, 0.5133]}, "method": {"name": "HSE06 supercell at one k-point, with the atoms held where r²SCAN+rVV10 left them after a search in PBEsol, and corrected for its size", "program": "VASP 6.6.1, with our DFT code for the band gap and the permittivities, and pydefect 0.10.1 for the correction", "known_error": "Twenty donors' levels were 0.13 eV from measured ones on average, but the eight deeper than 0.1 eV were 0.3 off and the worst 1.2."}, "notes": ["Only the nearest neighbours are listed, so longer bonds may be left out.", "The remaining notes are on the crystal's structure and ground state.", "The gap in r²SCAN+rVV10 is typically 20 to 30% too narrow, by our tests."], "caution": "Some of these results are doubtful; see the notes after them.", "values": {"host_band_gap_eV": 3.85, "stable_charges": null, "transition_levels": [{"charges": "+1/-1", "above_valence_band_eV": null, "below_conduction_band_eV": null}]}, "structure": {"cell": {"a": 7.143, "b": 12.379, "c": 7.138, "beta": 109.4}, "sites": [["Mg", "4a", 0, 0.0774, 0], ["Mg", "4a", 0.0032, 0.2436, 0.5133], ["Mg", "4a", 0.0176, 0.4162, 0.0138], ["Se", "4a", 0.3811, 0.0839, 0.1337], ["Se", "4a", 0.3824, 0.2525, 0.6336], ["S", "4a", 0.3818, 0.4186, 0.1342]], "relaxed_in": "r²SCAN+rVV10", "starting_structure": "a calculated one from the Alexandria database"}, "ground_state": {"method": "r²SCAN+rVV10", "program": "our DFT code", "energy_above_hull_meV_per_atom": 39, "magnetic_order": "none"}, "notes_on_the_results": {"notes": ["Charges from +1 to −1 were calculated, in a supercell of 48 atoms whose images lie 10.9 Å apart. There, at one mean-value k-point, away from Γ, VASP relaxed 14 defect structures with PBEsol, and then, with r²SCAN+rVV10, the best at each charge that the defect held. A relaxation stops, often at its first step in the second functional, once it is predicted to gain under 4 meV more in the first or 8 meV in the second, and that gain is counted. One that runs out of steps may have up to 50 meV left. The size correction (after Kumagai and Oba) uses a static permittivity of 6.5. Of three sites it is on the one that is lowest at a charge of +1, by 0.01 and 0.06 eV in PBEsol. Its other charges were started only there, and on another site its levels may differ.", "VASP then ran HSE06 on four of the defect's structures and on the perfect cell, with the atoms held. Those are the states that were stable in r²SCAN or might become so, and the hybrid hasn't tested any other charge. The valence-band top is the perfect cell's highest level, moved by r²SCAN's step from its k-point to the true top, and the gap of 3.8 eV is HSE06's by our DFT code.", "As the Fermi level rises through the gap, the defect's charge seems to go from +1 to −1. (+1/−1) isn't settled: at a charge of 0, the study in r²SCAN, with self-interaction taken out, traps its electron, and the hybrid binds it less than that study does, and by under 0.6 eV if at all, on a structure from that study. Whatever that state's energy, the charges +1 and −1 cross 3.72 eV above the valence-band top and 0.13 eV below the conduction-band bottom, so the donor level is at least that deep. The charge of −1 may not be stable at all, since the state at a charge of 0 may lie lower.", "Counting from the valence-band top, the study from r²SCAN+rVV10's energies, in the same gap, has (+1/0) at 3.50 eV. That study's energy at a charge of 0 isn't plain r²SCAN's, whose self-interaction tends to spread a carrier. The trapped electron's energy is taken from its orbital, as calculated in the same structure without that carrier. Not all of that study's levels are settled.", "At a charge of +1, it has 1 S at 2.30 Å and 3 Se at 2.42 Å, where Mg had 1 S at 2.45 Å and 3 Se at 2.56 Å. At a charge of −1, it has 1 S at 2.37 Å and 2 Se at 2.51 Å, where Mg had 1 S at 2.45 Å and 3 Se at 2.56 Å (of which 1 Se is now 3.73 Å away), and lies 1.3 Å off the site.", "With self-interaction taken out, the study in r²SCAN traps an electron 0.35 eV from the conduction-band bottom, at a charge of 0. Methods can differ by half an eV or more on such a carrier, even on one structure.", "These further numbers aren't settled. A state at a charge of 0 isn't counted, since a carrier is bound less than in r²SCAN with its self-interaction taken out. If it is counted, then by HSE06's own states, at +1, 0 and −1, (+1/0) lies 0.06 eV inside the conduction band.", "No starting structure put a second electron into the first one's distortion, so a state with two may lie lower than any here, which would deepen its level or add one.", "HSE06 often makes so wide a gap too narrow, by a few tenths of an eV or, in the widest, by over 2 eV, so levels may lie further from one edge or both than is given, and one just inside the true gap may be missed."]}, "run_times": {"this_property": ["Our DFT code, r²SCAN single point (12 atoms, 36 k-points): 11 s on 4 vCPUs (Intel Xeon Platinum 8488C).", "Our DFT code, r²SCAN single point (12 atoms, 135 k-points): 3 s on one H100 GPU.", "Our DFT code, r²SCAN single point with band energies, 3 runs (12 atoms): from 11 s (36 k-points, bands at 13 k-points) to 34 s (36 k-points, bands at 78 k-points) on 4 vCPUs, summing to 62 s.", "Our DFT code, HSE06 single point with band energies (12 atoms, 3×3×3 k-mesh, bands at 3 k-points): 65 s on 16 vCPUs (AMD EPYC).", "Our DFT code, r²SCAN DFPT Γ-point phonons, permittivity and Born charges with their ground state (12 atoms, 36 k-points, further k-points of its own for the field's response): 52 s on 16 vCPUs (AMD EPYC).", "pydefect, finite-size charge corrections, 18 runs: 2 to 3 s each on 4 vCPUs, summing to 45 s.", "Its runs, timed or not, include those on the perfect crystal, and the semilocal search for the defect's structures."]}}